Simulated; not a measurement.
{"formula": "LiAc4AgO8", "space_group": "Cmmm", "property": "spin–orbit splittings at the band edges", "method": {"name": "r²SCAN with spin–orbit coupling", "program": "dft", "known_error": "In our tests on 11 semiconductors with no atom heavier than tellurium, r²SCAN's split-off energies were typically 5% under the measured ones (in Carrier and Wei, arXiv:cond-mat/0403409), while its gaps are usually too narrow, and its spin splittings have had only one test against measurement (Sakano et al., arXiv:1205.3005)."}, "notes": ["The bands, and so the gap, were made self-consistent with spin–orbit coupling, with no atom moved.", "The crystal has an inversion, which with time reversal keeps every level twofold, so no band's spins are split.", "Coordinates of k are in the reciprocal axes of the conventional cell.", "The remaining notes are on the crystal's structure and ground state.", "In our tests on oxides and fluorides of Cu or Ag that is beyond divalent, the gap in r²SCAN was typically 45 to 65% narrower than HSE06's, which may itself be too wide."], "values": {"r²SCAN_gap_without_the_coupling_eV": 0.79, "r²SCAN_gap_with_the_coupling_eV": 0.77, "valence_top_at": "near k = (0, 0, 0.43)", "conduction_bottom_at": "near k = (0.51, 0, 0.5)", "valence_spin_splitting_meV": 0, "valence_spin_splitting_coefficient_α_eV_Å": 0, "conduction_spin_splitting_meV": 0, "conduction_spin_splitting_coefficient_α_eV_Å": 0}, "structure": {"cell": {"a": 5.91, "b": 12.994, "c": 5.91}, "sites": [["Li", "2a", 0, 0, 0], ["Ag", "2c", 0.5, 0, 0.5], ["Ac", "4i", 0, 0.3524, 0], ["Ac", "4j", 0, 0.148, 0.5], ["O", "8m", 0.25, 0.25, 0.2494], ["O", "8o", 0.2564, 0, 0.2566]], "relaxed_in": "r²SCAN", "starting_structure": "a guess, made by putting other elements into another crystal's structure, and relaxing or resizing it with learned potentials"}, "ground_state": {"method": "r²SCAN", "program": "dft", "energy_above_hull_meV_per_atom": 0, "magnetic_order": "none"}, "notes_on_the_results": {"notes": ["Without the coupling, neither edge is a threefold level that lies clear of the other bands, so no split-off energy is given."]}, "run_times": {"this_property": ["r²SCAN+SOC single point with band energies (14 atoms, 96 k-points, with a search for the band edges over many further k-points): 4.8 min on 16 vCPUs (Intel Xeon)."]}}